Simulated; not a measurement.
{"formula": "V4O3F9", "space_group": "P1", "property": "surface energy and band edges", "of": {"face": "(1 1 0)", "terminations": ["F, with VF at 0.40 Å beneath it as cut", "2 F, with V at 0.90 Å beneath it as cut"]}, "method": {"name": "r²SCAN+U (U = 1 eV on V) on a slab", "program": "dft"}, "notes": ["The cut parts a slightly buckled plane of atoms, and a face that ends in the whole plane can have very different values.", "The cut breaks 11.0 V–F (1.94 to 2.04 Å) bonds per nm², for the two new faces together.", "The slab's two sides differ, so its energy and stress are their means, and any pair of numbers is in the order of the terminations.", "With a U, the d or f electrons at a face may have several states, and no other was sought.", "The slab is bare and stoichiometric. A learned potential (PET-OMat) chose its cut.", "The remaining notes are on the crystal's structure and ground state.", "In our tests on five chlorides and bromides, the gap in r²SCAN with a U was up to 1.5 eV too narrow. We have tested no fluoride, whose gap may be several eV too narrow.", "r²SCAN+U can choose the wrong magnetic order, or give one to a crystal that really has none."], "caution": "Some of these results are doubtful; see the notes after them.", "values": {"mean_surface_energy_J_per_m2": null, "ionisation_energy_eV": null, "electron_affinity_eV": null}, "structure": {"cell": {"a": 5.168, "b": 5.282, "c": 8.854, "alpha": 74.16, "beta": 90.03, "gamma": 61.13}, "sites": [["V", "1a", 0, 0, 0], ["V", "1a", 0.2292, 0.4534, 0.748], ["V", "1a", 0.4824, 0.9823, 0.5044], ["V", "1a", 0.7366, 0.5056, 0.2629], ["O", "1a", 0.1441, 0.2164, 0.9248], ["O", "1a", 0.2711, 0.2501, 0.6298], ["O", "1a", 0.6928, 0.7151, 0.3772], ["F", "1a", 0.1657, 0.2303, 0.3263], ["F", "1a", 0.1883, 0.7216, 0.8801], ["F", "1a", 0.2972, 0.7485, 0.5872], ["F", "1a", 0.3136, 0.7106, 0.1774], ["F", "1a", 0.6481, 0.2365, 0.8367], ["F", "1a", 0.6731, 0.2127, 0.4256], ["F", "1a", 0.7763, 0.2222, 0.1374], ["F", "1a", 0.801, 0.7342, 0.6811], ["F", "1a", 0.8101, 0.7375, 0.079]], "relaxed_in": "r²SCAN+U (U = 1 eV on V)", "starting_structure": "a calculated one from the Materials Project", "slab": {"atoms": 80, "thickness_A": 22.2, "surface_cell": {"a": 5.32, "b": 8.85, "gamma": 74.2}}}, "ground_state": {"method": "r²SCAN+U", "program": "dft", "energy_above_hull_meV_per_atom": 1, "magnetic_order": "ferromagnetic", "kind_of_order_is_decided_in_this_method": false}, "notes_on_the_results": {"notes": ["Those differ slightly, which adds to the error of any difference between the runs, and can by itself fail a check.", "As cut, the slab has an electric field inside, from a polar cut or from charge that passes between its sides, and it wasn't relaxed. Another termination of this face needn't have one. Such a field tilts a slab's levels, and makes its energy depend on its thickness. So its figures are unreliable, and none is given as a value.", "The remaining notes are on the crystal's structure and ground state.", "The magnetic order is undecided, since the lowest states are too close to rank with confidence."], "on_the_method": {"known_error": "None applies, since it gives no value."}}, "run_times": {"this_property": ["The learned potential PET-OMat, first guess at the structure, which DFT may not use (16 atoms): 14 s on 4 vCPUs (Intel Xeon).", "The learned potential PET-OMat, screening and relaxations of candidate slabs, 7 runs (at most 96 atoms): from 2.1 min (1 face) to 16 min (14 faces) on 16 vCPUs, summing to 36 min.", "r²SCAN+U single point, 42 runs (spin-polarised): from 11 s (16 atoms, 48 k-points) to 33 min (80 atoms, 77 k-points, cell with vacuum) on 16 vCPUs, summing to 3.9 h.", "r²SCAN+U single point, 3 runs (spin-polarised, cell with vacuum): from 21 min (80 atoms, 77 k-points) to 54 min (160 atoms, 42 k-points) on 32 vCPUs (AMD EPYC), summing to 1.7 h.", "r²SCAN+U relaxation in a fixed cell, 15 runs (spin-polarised): from 27 s (16 atoms, 72 k-points, 6 steps) to 19 min (80 atoms, 35 k-points, cell with vacuum, 7 steps) on 16 vCPUs (AMD EPYC), summing to 80 min.", "r²SCAN+U single point with band energies, 2 runs (spin-polarised, cell with vacuum): 5.6 min (80 atoms, 24 k-points, bands at 29 k-points) and 12 min (160 atoms, 12 k-points, bands at 17 k-points) on 16 vCPUs (AMD EPYC).", "r²SCAN+U single point with band energies (16 atoms, 32 k-points, bands at 1 k-point, spin-polarised): 15 s on 4 vCPUs (Intel Xeon).", "HSE06 single point with band energies (16 atoms, 32 k-points, bands at 3 k-points, spin-polarised): 81 s on 16 vCPUs (AMD EPYC).", "HSE06 single point, unfinished (96 atoms, 4 k-points, spin-polarised, cell with vacuum): 5.0 h on 32 vCPUs (AMD EPYC).", "r²SCAN+U single point (80 atoms, 12 k-points, spin-polarised, cell with vacuum): 15 min on 16 vCPUs (AMD EPYC).", "HSE06 single point, 2 runs (48 atoms, spin-polarised, cell with vacuum): 2.4 h (8 k-points) and 6.2 h (12 k-points) on 16 vCPUs (AMD EPYC).", "Together these used 456 vCPU-hours.", "These runs were for 11 cuts of its faces together."]}}